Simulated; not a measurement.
{"material": "amorphous In₀.₆Ti₀.₄O₁.₇ on GaN", "family": "amorphous insulators on GaN and silicon carbide", "design": {"channel": "GaN", "host": "In", "guest": "Ti", "share": 0.4, "nitrogen": 0}, "what": "one periodic stack of amorphous In₀.₆Ti₀.₄O₁.₇ and GaN(0001), with two interfaces", "formula": "Ga120In26Ti17H18N120O82", "method": "Quenched from the melt with the learned potential PET-MAD, and partly relaxed in r²SCAN with the channel's inner planes held. The barriers use this stack's line-up, HSE06 edges for the channel, and dielectric-dependent PBE0 edges for the vibrating glass. The channel is two mirrored halves, whose backs are capped with hydrogen and face each other across a gap.", "check_against_measurements": {"summary": "Barriers for holes were compared with 18 photoemission values from three groups, mostly of simple oxides on GaN. A change of insulator within one group's values was 0.63 eV off, against 1.03 eV for predicting no change, but among the metal oxides alone it was hardly better than predicting no change. Barriers for electrons failed the same check (1.6 eV off, no better than no change), and oxynitrides, the interface's own dipole and the other properties are unchecked.", "properties": {"barrier for holes": {"bar": "missed, with an error in a change of 0.63 eV, where 0.5 was allowed and predicting no change gives 1.03", "least_change_taken_as_resolved": "0.65 eV"}}, "failed": {"barrier for electrons": "an error in a change of 1.63 eV, against a bar of 0.50 and 1.60 for predicting no change"}}, "known_limit": "Against 12 measured cases on GaN and SiC, ten of this method's conduction edges were within about 0.8 eV, as often high as low. MgO's was about 3 eV too low, and that of an oxide of Al and Ti 1.5 eV too high. So a change in the barrier for electrons between insulators was no better than predicting none.", "caveats": ["By our own rule, a cell is partly crystallised if its cations' strongest Bragg peak is over half a perfect crystal's. Glassy ones have 0.15 to 0.4 of it, and some lie between.", "The hybrid's gaps of these glasses can miss those of real films by about 2 eV either way. Silica's is 9.9 eV against a measured 8.9 (Afanas'ev and Stesmans, 2000), and MgO's barriers on GaN are 2.3 eV for holes and 0.1 for electrons, against a measured 1.2 and 2.8 (Supardan and colleagues, 2019)."], "quench_ps": 14.1, "partly_crystallised": false, "strongest_bragg_peak_of_the_cations": 0.457, "barriers_ev": {"electrons": -0.197, "holes": 1.129}, "r2scan_gap_at_one_k_point_ev": 2.029, "largest_force_left_ev_angstrom": 0.106, "structure_from_learned_potential": {"lattice_angstrom": [[9.567, 5.524, 0.0], [-9.567, 5.524, 0.0], [0.0, 0.0, 46.841]], "sites_fractional": [["Ga", 0.9989, 0.498, 0.5986], ["Ga", 0.1654, 0.8314, 0.5987], ["Ga", 0.9998, 0.996, 0.5985], ["Ga", 0.1676, 0.3315, 0.5984], ["Ga", 0.3333, 0.6664, 0.5994], ["Ga", 0.3327, 0.1635, 0.6003], ["Ga", 0.4995, 0.4967, 0.6001], ["Ga", 0.668, 0.8319, 0.6005], ["Ga", 0.4999, 0.0001, 0.598], ["Ga", 0.6635, 0.3305, 0.5989], ["Ga", 0.8316, 0.6623, 0.5993], ["Ga", 0.8379, 0.1652, 0.5987], ["N", 0.1666, 0.6649, 0.5853], ["N", 0.3325, 0.9995, 0.5848], ["N", 0.1671, 0.1634, 0.5857], ["N", 0.3347, 0.4992, 0.5857], ["N", 0.5015, 0.833, 0.5861], ["N", 0.4979, 0.3307, 0.5854], ["N", 0.6645, 0.6638, 0.5857], ["N", 0.8325, 0.9966, 0.5852], ["N", 0.6703, 0.1667, 0.5855], ["N", 0.8313, 0.4966, 0.5853], ["N", 0.9952, 0.8289, 0.5849], ["N", 0.0026, 0.333, 0.5845], ["Ga", 0.1668, 0.6665, 0.5438], ["Ga", 0.333, 0.0003, 0.5436], ["Ga", 0.1671, 0.1661, 0.5439], ["Ga", 0.3339, 0.5, 0.544], ["Ga", 0.5005, 0.8332, 0.5441], ["Ga", 0.4995, 0.3331, 0.5439], ["Ga", 0.6663, 0.6663, 0.5442], ["Ga", 0.8328, 0.9992, 0.5438], ["Ga", 0.6676, 0.1671, 0.5438], ["Ga", 0.8331, 0.4997, 0.5438], ["Ga", 0.999, 0.8325, 0.5436], ["Ga", 0.0004, 0.3334, 0.5434], ["N", 0.0, 0.5, 0.5299], ["N", 0.1667, 0.8333, 0.5299], ["N", 0.0, 0.0, 0.5299], ["N", 0.1667, 0.3333, 0.5299], ["N", 0.3333, 0.6667, 0.5299], ["N", 0.3333, 0.1667, 0.5299], ["N", 0.5, 0.5, 0.5299], ["N", 0.6667, 0.8333, 0.5299], ["N", 0.5, 0.0, 0.5299], ["N", 0.6667, 0.3333, 0.5299], ["N", 0.8333, 0.6667, 0.5299], ["N", 0.8333, 0.1667, 0.5299], ["Ga", 0.0, 0.5, 0.4881], ["Ga", 0.1667, 0.8333, 0.4881], ["Ga", 0.0, 0.0, 0.4881], ["Ga", 0.1667, 0.3333, 0.4881], ["Ga", 0.3333, 0.6667, 0.4881], ["Ga", 0.3333, 0.1667, 0.4881], ["Ga", 0.5, 0.5, 0.4881], ["Ga", 0.6667, 0.8333, 0.4881], ["Ga", 0.5, 0.0, 0.4881], ["Ga", 0.6667, 0.3333, 0.4881], ["Ga", 0.8333, 0.6667, 0.4881], ["Ga", 0.8333, 0.1667, 0.4881], ["N", 0.1667, 0.6667, 0.4744], ["N", 0.3333, 1.0, 0.4744], ["N", 0.1667, 0.1667, 0.4744], ["N", 0.3333, 0.5, 0.4744], ["N", 0.5, 0.8333, 0.4744], ["N", 0.5, 0.3333, 0.4744], ["N", 0.6667, 0.6667, 0.4744], ["N", 0.8333, 1.0, 0.4744], ["N", 0.6667, 0.1667, 0.4744], ["N", 0.8333, 0.5, 0.4744], ["N", 0.0, 0.8333, 0.4744], ["N", 1.0, 0.3333, 0.4744], ["Ga", 0.1667, 0.6667, 0.4327], ["Ga", 0.3333, 1.0, 0.4327], ["Ga", 0.1667, 0.1667, 0.4327], ["Ga", 0.3333, 0.5, 0.4327], ["Ga", 0.5, 0.8333, 0.4327], ["Ga", 0.5, 0.3333, 0.4327], ["Ga", 0.6667, 0.6667, 0.4327], ["Ga", 0.8333, 1.0, 0.4327], ["Ga", 0.6667, 0.1667, 0.4327], ["Ga", 0.8333, 0.5, 0.4327], ["Ga", 0.0, 0.8333, 0.4327], ["Ga", 1.0, 0.3333, 0.4327], ["N", 0.0, 0.5, 0.419], ["N", 0.1667, 0.8333, 0.419], ["N", 0.0, 0.0, 0.419], ["N", 0.1667, 0.3333, 0.419], ["N", 0.3333, 0.6667, 0.419], ["N", 0.3333, 0.1667, 0.419], ["N", 0.5, 0.5, 0.419], ["N", 0.6667, 0.8333, 0.419], ["N", 0.5, 0.0, 0.419], ["N", 0.6667, 0.3333, 0.419], ["N", 0.8333, 0.6667, 0.419], ["N", 0.8333, 0.1667, 0.419], ["Ga", 0.0, 0.5, 0.3772], ["Ga", 0.1667, 0.8333, 0.3772], ["Ga", 0.0, 0.0, 0.3772], ["Ga", 0.1667, 0.3333, 0.3772], ["Ga", 0.3333, 0.6667, 0.3772], ["Ga", 0.3333, 0.1667, 0.3772], ["Ga", 0.5, 0.5, 0.3772], ["Ga", 0.6667, 0.8333, 0.3772], ["Ga", 0.5, 0.0, 0.3772], ["Ga", 0.6667, 0.3333, 0.3772], ["Ga", 0.8333, 0.6667, 0.3772], ["Ga", 0.8333, 0.1667, 0.3772], ["N", 0.1667, 0.6667, 0.3635], ["N", 0.3333, 1.0, 0.3635], ["N", 0.1667, 0.1667, 0.3635], ["N", 0.3333, 0.5, 0.3635], ["N", 0.5, 0.8333, 0.3635], ["N", 0.5, 0.3333, 0.3635], ["N", 0.6667, 0.6667, 0.3635], ["N", 0.8333, 1.0, 0.3635], ["N", 0.6667, 0.1667, 0.3635], ["N", 0.8333, 0.5, 0.3635], ["N", 0.0, 0.8333, 0.3635], ["N", 1.0, 0.3333, 0.3635], ["H", 0.3333, 1.0, 0.3418], ["H", 0.1667, 0.1667, 0.3418], ["H", 0.3333, 0.5, 0.3418], ["H", 0.5, 0.8333, 0.3418], ["H", 0.6667, 0.6667, 0.3418], ["H", 0.6667, 0.1667, 0.3418], ["H", 0.8333, 0.5, 0.3418], ["H", 0.0, 0.8333, 0.3418], ["H", 1.0, 0.3333, 0.3418], ["Ga", 0.0016, 0.5027, 0.0016], ["Ga", 0.1681, 0.8369, 0.0008], ["Ga", 0.998, 0.0023, 0.9995], ["Ga", 0.1669, 0.3331, 0.9996], ["Ga", 0.3359, 0.6666, 0.9993], ["Ga", 0.3355, 0.1668, 0.0009], ["Ga", 0.5014, 0.4986, 0.9998], ["Ga", 0.6675, 0.834, 0.0002], ["Ga", 0.4988, 0.0002, 0.9995], ["Ga", 0.6674, 0.3336, 0.0013], ["Ga", 0.8356, 0.6703, 0.9998], ["Ga", 0.8314, 0.1652, 0.0012], ["N", 0.1698, 0.6687, 0.0136], ["N", 0.3329, 0.0011, 0.0146], ["N", 0.1676, 0.1672, 0.0133], ["N", 0.3354, 0.4997, 0.0133], ["N", 0.5004, 0.8332, 0.0133], ["N", 0.5017, 0.3347, 0.0144], ["N", 0.667, 0.6662, 0.0132], ["N", 0.8317, 0.9998, 0.0146], ["N", 0.6668, 0.168, 0.0141], ["N", 0.8346, 0.503, 0.014], ["N", 0.9998, 0.8355, 0.0138], ["N", 0.9998, 0.3341, 0.0137], ["Ga", 0.1677, 0.6673, 0.0553], ["Ga", 0.3335, 0.0003, 0.0556], ["Ga", 0.1667, 0.1665, 0.055], ["Ga", 0.3337, 0.5001, 0.055], ["Ga", 0.5001, 0.8334, 0.055], ["Ga", 0.5002, 0.3337, 0.0557], ["Ga", 0.6668, 0.6666, 0.0551], ["Ga", 0.8333, 0.9997, 0.0556], ["Ga", 0.6665, 0.1666, 0.0555], ["Ga", 0.8335, 0.5007, 0.0556], ["Ga", 0.0, 0.8338, 0.0552], ["Ga", 0.0002, 0.3332, 0.0554], ["N", 0.0, 0.5, 0.0691], ["N", 0.1667, 0.8333, 0.0691], ["N", 0.0, 0.0, 0.0691], ["N", 0.1667, 0.3333, 0.0691], ["N", 0.3333, 0.6667, 0.0691], ["N", 0.3333, 0.1667, 0.0691], ["N", 0.5, 0.5, 0.0691], ["N", 0.6667, 0.8333, 0.0691], ["N", 0.5, 0.0, 0.0691], ["N", 0.6667, 0.3333, 0.0691], ["N", 0.8333, 0.6667, 0.0691], ["N", 0.8333, 0.1667, 0.0691], ["Ga", 0.0, 0.5, 0.1109], ["Ga", 0.1667, 0.8333, 0.1109], ["Ga", 0.0, 0.0, 0.1109], ["Ga", 0.1667, 0.3333, 0.1109], ["Ga", 0.3333, 0.6667, 0.1109], ["Ga", 0.3333, 0.1667, 0.1109], ["Ga", 0.5, 0.5, 0.1109], ["Ga", 0.6667, 0.8333, 0.1109], ["Ga", 0.5, 0.0, 0.1109], ["Ga", 0.6667, 0.3333, 0.1109], ["Ga", 0.8333, 0.6667, 0.1109], ["Ga", 0.8333, 0.1667, 0.1109], ["N", 0.1667, 0.6667, 0.1246], ["N", 0.3333, 1.0, 0.1246], ["N", 0.1667, 0.1667, 0.1246], ["N", 0.3333, 0.5, 0.1246], ["N", 0.5, 0.8333, 0.1246], ["N", 0.5, 0.3333, 0.1246], ["N", 0.6667, 0.6667, 0.1246], ["N", 0.8333, 1.0, 0.1246], ["N", 0.6667, 0.1667, 0.1246], ["N", 0.8333, 0.5, 0.1246], ["N", 0.0, 0.8333, 0.1246], ["N", 1.0, 0.3333, 0.1246], ["Ga", 0.1667, 0.6667, 0.1663], ["Ga", 0.3333, 1.0, 0.1663], ["Ga", 0.1667, 0.1667, 0.1663], ["Ga", 0.3333, 0.5, 0.1663], ["Ga", 0.5, 0.8333, 0.1663], ["Ga", 0.5, 0.3333, 0.1663], ["Ga", 0.6667, 0.6667, 0.1663], ["Ga", 0.8333, 1.0, 0.1663], ["Ga", 0.6667, 0.1667, 0.1663], ["Ga", 0.8333, 0.5, 0.1663], ["Ga", 0.0, 0.8333, 0.1663], ["Ga", 1.0, 0.3333, 0.1663], ["N", 0.0, 0.5, 0.18], ["N", 0.1667, 0.8333, 0.18], ["N", 0.0, 0.0, 0.18], ["N", 0.1667, 0.3333, 0.18], ["N", 0.3333, 0.6667, 0.18], ["N", 0.3333, 0.1667, 0.18], ["N", 0.5, 0.5, 0.18], ["N", 0.6667, 0.8333, 0.18], ["N", 0.5, 0.0, 0.18], ["N", 0.6667, 0.3333, 0.18], ["N", 0.8333, 0.6667, 0.18], ["N", 0.8333, 0.1667, 0.18], ["Ga", 0.0, 0.5, 0.2218], ["Ga", 0.1667, 0.8333, 0.2218], ["Ga", 0.0, 0.0, 0.2218], ["Ga", 0.1667, 0.3333, 0.2218], ["Ga", 0.3333, 0.6667, 0.2218], ["Ga", 0.3333, 0.1667, 0.2218], ["Ga", 0.5, 0.5, 0.2218], ["Ga", 0.6667, 0.8333, 0.2218], ["Ga", 0.5, 0.0, 0.2218], ["Ga", 0.6667, 0.3333, 0.2218], ["Ga", 0.8333, 0.6667, 0.2218], ["Ga", 0.8333, 0.1667, 0.2218], ["N", 0.1667, 0.6667, 0.2355], ["N", 0.3333, 1.0, 0.2355], ["N", 0.1667, 0.1667, 0.2355], ["N", 0.3333, 0.5, 0.2355], ["N", 0.5, 0.8333, 0.2355], ["N", 0.5, 0.3333, 0.2355], ["N", 0.6667, 0.6667, 0.2355], ["N", 0.8333, 1.0, 0.2355], ["N", 0.6667, 0.1667, 0.2355], ["N", 0.8333, 0.5, 0.2355], ["N", 0.0, 0.8333, 0.2355], ["N", 1.0, 0.3333, 0.2355], ["H", 0.3333, 1.0, 0.2572], ["H", 0.1667, 0.1667, 0.2572], ["H", 0.3333, 0.5, 0.2572], ["H", 0.5, 0.8333, 0.2572], ["H", 0.6667, 0.6667, 0.2572], ["H", 0.6667, 0.1667, 0.2572], ["H", 0.8333, 0.5, 0.2572], ["H", 0.0, 0.8333, 0.2572], ["H", 1.0, 0.3333, 0.2572], ["Ti", 0.475, 0.1357, 0.661], ["O", 0.4, 0.5224, 0.749], ["In", 0.674, 0.6798, 0.9332], ["O", 0.1503, 0.8872, 0.8545], ["In", 0.8164, 0.3147, 0.6597], ["O", 0.8908, 0.0277, 0.8542], ["O", 0.1728, 0.1957, 0.682], ["In", 0.3101, 0.6052, 0.7217], ["O", 0.9761, 0.9975, 0.961], ["O", 0.4653, 0.1165, 0.8029], ["O", 0.8142, 0.2203, 0.8007], ["O", 0.0451, 0.2082, 0.7397], ["Ti", 0.7934, 0.9986, 0.9373], ["In", 0.1803, 0.6813, 0.9387], ["Ti", 0.0039, 0.1508, 0.6606], ["Ti", 0.2748, 0.1858, 0.8848], ["In", 0.2562, 0.4388, 0.8092], ["O", 0.6165, 0.9143, 0.7955], ["In", 0.6869, 0.3634, 0.8844], ["O", 0.3015, 0.8329, 0.9062], ["O", 0.3037, 0.64, 0.8031], ["O", 0.8478, 0.3835, 0.9149], ["Ti", 0.0998, 0.1294, 0.7637], ["O", 0.8044, 0.6416, 0.6387], ["O", 0.1428, 0.2231, 0.8735], ["O", 0.4706, 0.7724, 0.7003], ["O", 0.9876, 0.0056, 0.6382], ["Ti", 0.9721, 0.0435, 0.887], ["O", 0.6602, 0.9838, 0.9148], ["O", 0.9974, 0.8213, 0.6909], ["O", 0.8401, 0.6717, 0.9592], ["O", 0.3582, 0.1573, 0.8519], ["In", 0.4976, 0.9587, 0.7156], ["O", 0.1208, 0.617, 0.8632], ["Ti", 0.4983, 0.317, 0.9386], ["O", 0.5175, 0.1271, 0.7437], ["O", 0.0423, 0.3677, 0.8298], ["O", 0.3106, 0.2164, 0.7574], ["In", 0.1572, 0.4933, 0.6598], ["O", 0.1616, 0.3433, 0.9607], ["In", 0.4995, 0.6759, 0.6638], ["O", 0.5195, 0.2024, 0.9093], ["O", 0.1029, 0.963, 0.7488], ["In", 0.1749, 0.69, 0.7778], ["O", 0.7883, 0.465, 0.688], ["O", 0.3208, 0.8421, 0.7462], ["O", 0.8492, 0.8775, 0.9123], ["O", 0.3734, 0.2016, 0.9621], ["O", 0.6271, 0.4436, 0.7502], ["O", 0.8079, 0.3664, 0.8525], ["Ti", 0.6709, 0.5077, 0.6635], ["Ti", 0.8288, 0.4996, 0.9396], ["O", 0.1396, 0.848, 0.6354], ["In", 0.477, 0.7873, 0.8255], ["O", 0.0156, 0.6972, 0.9126], ["O", 0.3253, 0.4871, 0.6842], ["O", 0.1389, 0.0262, 0.9022], ["In", 0.6324, 0.1021, 0.7778], ["In", 0.9429, 0.1438, 0.8176], ["O", 0.8106, 0.8277, 0.7316], ["O", 0.7554, 0.6847, 0.7848], ["O", 0.1579, 0.4835, 0.9131], ["O", 0.3583, 0.9969, 0.688], ["In", 0.9871, 0.3249, 0.9378], ["In", 0.1777, 0.8176, 0.6745], ["Ti", 0.7937, 0.5574, 0.7753], ["O", 0.6511, 0.3268, 0.639], ["O", 0.443, 0.4244, 0.8001], ["In", 0.9741, 0.4992, 0.7185], ["O", 0.5016, 0.6179, 0.9058], ["In", 0.3141, 0.0206, 0.7616], ["O", 0.1499, 0.6319, 0.692], ["In", 0.1278, 0.435, 0.87], ["In", 0.862, 0.1626, 0.7193], ["O", 0.8779, 0.0334, 0.6866], ["In", 0.4862, 0.9993, 0.921], ["Ti", 0.8732, 0.3965, 0.817], ["O", 0.1474, 0.2326, 0.7989], ["O", 0.1361, 0.5358, 0.7476], ["Ti", 0.5042, 0.5614, 0.8681], ["O", 0.6867, 0.0082, 0.7419], ["O", 0.9895, 0.4851, 0.6377], ["O", 0.171, 0.3244, 0.6383], ["O", 0.6718, 0.8235, 0.64], ["O", 0.9798, 0.3274, 0.6871], ["O", 0.9918, 0.5079, 0.9612], ["O", 0.3298, 0.654, 0.9598], ["In", 0.3319, 0.4872, 0.9353], ["O", 0.3263, 0.484, 0.8537], ["O", 0.6871, 0.5025, 0.9164], ["Ti", 0.1477, 0.7662, 0.8805], ["O", 0.4921, 0.3277, 0.6852], ["O", 0.7115, 0.4019, 0.8021], ["O", 0.4032, 0.9005, 0.8465], ["O", 0.4972, 0.4864, 0.6403], ["O", 0.3696, 0.3306, 0.9115], ["O", 0.9269, 0.0128, 0.7839], ["Ti", 0.3317, 0.3216, 0.6669], ["Ti", 0.3097, 0.9752, 0.8313], ["O", 0.965, 0.564, 0.7956], ["O", 0.1613, 0.8346, 0.9617], ["O", 0.6788, 0.835, 0.9606], ["O", 0.2222, 0.8828, 0.7979], ["O", 0.832, 0.1551, 0.9617], ["O", 0.5743, 0.4389, 0.8597], ["O", 0.9394, 0.1491, 0.9117], ["O", 0.8678, 0.1782, 0.6377], ["O", 0.6771, 0.3667, 0.9617], ["O", 0.5854, 0.7142, 0.8479], ["In", 0.733, 0.8611, 0.7687], ["O", 0.5068, 0.4951, 0.9591], ["Ti", 0.9597, 0.8151, 0.729], ["In", 0.5148, 0.3095, 0.8225], ["In", 0.6353, 0.3108, 0.7179], ["O", 0.6336, 0.1632, 0.6867], ["O", 0.4926, 0.027, 0.6364], ["O", 0.3514, 0.1859, 0.6402], ["Ti", 0.4469, 0.4034, 0.761], ["In", 0.0231, 0.8708, 0.9369], ["O", 0.9278, 0.642, 0.7435], ["In", 0.8402, 0.8324, 0.6649], ["O", 0.4931, 0.0218, 0.9626], ["O", 0.3307, 0.6614, 0.6387], ["O", 0.8151, 0.3159, 0.7365], ["O", 0.664, 0.6433, 0.6836]]}, "structure_after_r2scan": {"lattice_angstrom": [[9.567, 5.524, 0.0], [-9.567, 5.524, 0.0], [0.0, 0.0, 46.841]], "sites_fractional": [["Ga", 0.9987, 0.4988, 0.5983], ["Ga", 0.165, 0.832, 0.5987], ["Ga", 0.9996, 0.9967, 0.5981], ["Ga", 0.1671, 0.3323, 0.5982], ["Ga", 0.333, 0.6671, 0.599], ["Ga", 0.3328, 0.1647, 0.6], ["Ga", 0.4992, 0.4974, 0.5999], ["Ga", 0.6678, 0.8326, 0.6002], ["Ga", 0.4994, 0.0008, 0.5977], ["Ga", 0.6634, 0.3314, 0.5987], ["Ga", 0.8313, 0.663, 0.5991], ["Ga", 0.8378, 0.1661, 0.5985], ["N", 0.1664, 0.6658, 0.5852], ["N", 0.3321, 0.0003, 0.5849], ["N", 0.167, 0.1645, 0.5857], ["N", 0.3345, 0.4997, 0.5856], ["N", 0.5014, 0.8339, 0.5861], ["N", 0.4979, 0.3315, 0.5853], ["N", 0.6643, 0.6644, 0.5857], ["N", 0.8325, 0.9976, 0.5852], ["N", 0.6701, 0.1675, 0.5856], ["N", 0.831, 0.4974, 0.5853], ["N", 0.9952, 0.8297, 0.5849], ["N", 0.0023, 0.3335, 0.5844], ["Ga", 0.1668, 0.6667, 0.5437], ["Ga", 0.3329, 0.0004, 0.5436], ["Ga", 0.1671, 0.1664, 0.5438], ["Ga", 0.3339, 0.5001, 0.5439], ["Ga", 0.5005, 0.8333, 0.544], ["Ga", 0.4996, 0.3333, 0.5438], ["Ga", 0.6663, 0.6663, 0.5441], ["Ga", 0.8328, 0.9994, 0.5437], ["Ga", 0.6676, 0.1672, 0.5437], ["Ga", 0.833, 0.4999, 0.5437], ["Ga", 0.999, 0.8326, 0.5436], ["Ga", 0.0005, 0.3335, 0.5433], ["N", 0.0, 0.5, 0.5299], ["N", 0.1667, 0.8333, 0.5299], ["N", 0.0, 0.0, 0.5299], ["N", 0.1667, 0.3333, 0.5299], ["N", 0.3333, 0.6667, 0.5299], ["N", 0.3333, 0.1667, 0.5299], ["N", 0.5, 0.5, 0.5299], ["N", 0.6667, 0.8333, 0.5299], ["N", 0.5, 0.0, 0.5299], ["N", 0.6667, 0.3333, 0.5299], ["N", 0.8333, 0.6667, 0.5299], ["N", 0.8333, 0.1667, 0.5299], ["Ga", 0.0, 0.5, 0.4881], ["Ga", 0.1667, 0.8333, 0.4881], ["Ga", 0.0, 0.0, 0.4881], ["Ga", 0.1667, 0.3333, 0.4881], ["Ga", 0.3333, 0.6667, 0.4881], ["Ga", 0.3333, 0.1667, 0.4881], ["Ga", 0.5, 0.5, 0.4881], ["Ga", 0.6667, 0.8333, 0.4881], ["Ga", 0.5, 0.0, 0.4881], ["Ga", 0.6667, 0.3333, 0.4881], ["Ga", 0.8333, 0.6667, 0.4881], ["Ga", 0.8333, 0.1667, 0.4881], ["N", 0.1667, 0.6667, 0.4744], ["N", 0.3333, 1.0, 0.4744], ["N", 0.1667, 0.1667, 0.4744], ["N", 0.3333, 0.5, 0.4744], ["N", 0.5, 0.8333, 0.4744], ["N", 0.5, 0.3333, 0.4744], ["N", 0.6667, 0.6667, 0.4744], ["N", 0.8333, 1.0, 0.4744], ["N", 0.6667, 0.1667, 0.4744], ["N", 0.8333, 0.5, 0.4744], ["N", 0.0, 0.8333, 0.4744], ["N", 1.0, 0.3333, 0.4744], ["Ga", 0.1667, 0.6667, 0.4327], ["Ga", 0.3333, 1.0, 0.4327], ["Ga", 0.1667, 0.1667, 0.4327], ["Ga", 0.3333, 0.5, 0.4327], ["Ga", 0.5, 0.8333, 0.4327], ["Ga", 0.5, 0.3333, 0.4327], ["Ga", 0.6667, 0.6667, 0.4327], ["Ga", 0.8333, 1.0, 0.4327], ["Ga", 0.6667, 0.1667, 0.4327], ["Ga", 0.8333, 0.5, 0.4327], ["Ga", 0.0, 0.8333, 0.4327], ["Ga", 1.0, 0.3333, 0.4327], ["N", 0.0, 0.5, 0.419], ["N", 0.1667, 0.8333, 0.419], ["N", 0.0, 0.0, 0.419], ["N", 0.1667, 0.3333, 0.419], ["N", 0.3333, 0.6667, 0.419], ["N", 0.3333, 0.1667, 0.419], ["N", 0.5, 0.5, 0.419], ["N", 0.6667, 0.8333, 0.419], ["N", 0.5, 0.0, 0.419], ["N", 0.6667, 0.3333, 0.419], ["N", 0.8333, 0.6667, 0.419], ["N", 0.8333, 0.1667, 0.419], ["Ga", 0.0, 0.5, 0.3772], ["Ga", 0.1667, 0.8333, 0.3772], ["Ga", 0.0, 0.0, 0.3772], ["Ga", 0.1667, 0.3333, 0.3772], ["Ga", 0.3333, 0.6667, 0.3772], ["Ga", 0.3333, 0.1667, 0.3772], ["Ga", 0.5, 0.5, 0.3772], ["Ga", 0.6667, 0.8333, 0.3772], ["Ga", 0.5, 0.0, 0.3772], ["Ga", 0.6667, 0.3333, 0.3772], ["Ga", 0.8333, 0.6667, 0.3772], ["Ga", 0.8333, 0.1667, 0.3772], ["N", 0.1667, 0.6667, 0.3635], ["N", 0.3333, 1.0, 0.3635], ["N", 0.1667, 0.1667, 0.3635], ["N", 0.3333, 0.5, 0.3635], ["N", 0.5, 0.8333, 0.3635], ["N", 0.5, 0.3333, 0.3635], ["N", 0.6667, 0.6667, 0.3635], ["N", 0.8333, 1.0, 0.3635], ["N", 0.6667, 0.1667, 0.3635], ["N", 0.8333, 0.5, 0.3635], ["N", 0.0, 0.8333, 0.3635], ["N", 1.0, 0.3333, 0.3635], ["H", 0.3333, 1.0, 0.3418], ["H", 0.1667, 0.1667, 0.3418], ["H", 0.3333, 0.5, 0.3418], ["H", 0.5, 0.8333, 0.3418], ["H", 0.6667, 0.6667, 0.3418], ["H", 0.6667, 0.1667, 0.3418], ["H", 0.8333, 0.5, 0.3418], ["H", 0.0, 0.8333, 0.3418], ["H", 1.0, 0.3333, 0.3418], ["Ga", 0.0023, 0.5039, 0.0015], ["Ga", 0.1685, 0.8381, 0.0007], ["Ga", 0.9981, 0.0026, 0.9992], ["Ga", 0.1668, 0.3337, 0.9994], ["Ga", 0.3364, 0.6678, 0.9992], ["Ga", 0.3356, 0.1672, 0.0007], ["Ga", 0.5012, 0.4991, 0.9997], ["Ga", 0.6671, 0.8342, 0.0003], ["Ga", 0.4978, 0.9994, 0.9993], ["Ga", 0.6674, 0.335, 0.0018], ["Ga", 0.8364, 0.6716, 0.9997], ["Ga", 0.8315, 0.1655, 0.0011], ["N", 0.1702, 0.6698, 0.0135], ["N", 0.3336, 0.0023, 0.0145], ["N", 0.1679, 0.1678, 0.013], ["N", 0.3354, 0.5001, 0.0131], ["N", 0.5009, 0.8332, 0.0136], ["N", 0.5013, 0.3353, 0.0144], ["N", 0.6672, 0.6664, 0.013], ["N", 0.8321, 0.0004, 0.0144], ["N", 0.6659, 0.1678, 0.0137], ["N", 0.8351, 0.5041, 0.0139], ["N", 0.0, 0.8364, 0.0137], ["N", 1.0, 0.3348, 0.0135], ["Ga", 0.1679, 0.6676, 0.0553], ["Ga", 0.3335, 0.0004, 0.0556], ["Ga", 0.1667, 0.1666, 0.0549], ["Ga", 0.3337, 0.5001, 0.055], ["Ga", 0.5, 0.8333, 0.0551], ["Ga", 0.4998, 0.3337, 0.0557], ["Ga", 0.6667, 0.6666, 0.0551], ["Ga", 0.8333, 0.9998, 0.0556], ["Ga", 0.6662, 0.1663, 0.0554], ["Ga", 0.8336, 0.501, 0.0556], ["Ga", 0.9999, 0.834, 0.0552], ["Ga", 0.0002, 0.3333, 0.0554], ["N", 0.0, 0.5, 0.0691], ["N", 0.1667, 0.8333, 0.0691], ["N", 0.0, 0.0, 0.0691], ["N", 0.1667, 0.3333, 0.0691], ["N", 0.3333, 0.6667, 0.0691], ["N", 0.3333, 0.1667, 0.0691], ["N", 0.5, 0.5, 0.0691], ["N", 0.6667, 0.8333, 0.0691], ["N", 0.5, 0.0, 0.0691], ["N", 0.6667, 0.3333, 0.0691], ["N", 0.8333, 0.6667, 0.0691], ["N", 0.8333, 0.1667, 0.0691], ["Ga", 0.0, 0.5, 0.1109], ["Ga", 0.1667, 0.8333, 0.1109], ["Ga", 0.0, 0.0, 0.1109], ["Ga", 0.1667, 0.3333, 0.1109], ["Ga", 0.3333, 0.6667, 0.1109], ["Ga", 0.3333, 0.1667, 0.1109], ["Ga", 0.5, 0.5, 0.1109], ["Ga", 0.6667, 0.8333, 0.1109], ["Ga", 0.5, 0.0, 0.1109], ["Ga", 0.6667, 0.3333, 0.1109], ["Ga", 0.8333, 0.6667, 0.1109], ["Ga", 0.8333, 0.1667, 0.1109], ["N", 0.1667, 0.6667, 0.1246], ["N", 0.3333, 1.0, 0.1246], ["N", 0.1667, 0.1667, 0.1246], ["N", 0.3333, 0.5, 0.1246], ["N", 0.5, 0.8333, 0.1246], ["N", 0.5, 0.3333, 0.1246], ["N", 0.6667, 0.6667, 0.1246], ["N", 0.8333, 1.0, 0.1246], ["N", 0.6667, 0.1667, 0.1246], ["N", 0.8333, 0.5, 0.1246], ["N", 0.0, 0.8333, 0.1246], ["N", 1.0, 0.3333, 0.1246], ["Ga", 0.1667, 0.6667, 0.1663], ["Ga", 0.3333, 1.0, 0.1663], ["Ga", 0.1667, 0.1667, 0.1663], ["Ga", 0.3333, 0.5, 0.1663], ["Ga", 0.5, 0.8333, 0.1663], ["Ga", 0.5, 0.3333, 0.1663], ["Ga", 0.6667, 0.6667, 0.1663], ["Ga", 0.8333, 1.0, 0.1663], ["Ga", 0.6667, 0.1667, 0.1663], ["Ga", 0.8333, 0.5, 0.1663], ["Ga", 0.0, 0.8333, 0.1663], ["Ga", 1.0, 0.3333, 0.1663], ["N", 0.0, 0.5, 0.18], ["N", 0.1667, 0.8333, 0.18], ["N", 0.0, 0.0, 0.18], ["N", 0.1667, 0.3333, 0.18], ["N", 0.3333, 0.6667, 0.18], ["N", 0.3333, 0.1667, 0.18], ["N", 0.5, 0.5, 0.18], ["N", 0.6667, 0.8333, 0.18], ["N", 0.5, 0.0, 0.18], ["N", 0.6667, 0.3333, 0.18], ["N", 0.8333, 0.6667, 0.18], ["N", 0.8333, 0.1667, 0.18], ["Ga", 0.0, 0.5, 0.2218], ["Ga", 0.1667, 0.8333, 0.2218], ["Ga", 0.0, 0.0, 0.2218], ["Ga", 0.1667, 0.3333, 0.2218], ["Ga", 0.3333, 0.6667, 0.2218], ["Ga", 0.3333, 0.1667, 0.2218], ["Ga", 0.5, 0.5, 0.2218], ["Ga", 0.6667, 0.8333, 0.2218], ["Ga", 0.5, 0.0, 0.2218], ["Ga", 0.6667, 0.3333, 0.2218], ["Ga", 0.8333, 0.6667, 0.2218], ["Ga", 0.8333, 0.1667, 0.2218], ["N", 0.1667, 0.6667, 0.2355], ["N", 0.3333, 1.0, 0.2355], ["N", 0.1667, 0.1667, 0.2355], ["N", 0.3333, 0.5, 0.2355], ["N", 0.5, 0.8333, 0.2355], ["N", 0.5, 0.3333, 0.2355], ["N", 0.6667, 0.6667, 0.2355], ["N", 0.8333, 1.0, 0.2355], ["N", 0.6667, 0.1667, 0.2355], ["N", 0.8333, 0.5, 0.2355], ["N", 0.0, 0.8333, 0.2355], ["N", 1.0, 0.3333, 0.2355], ["H", 0.3333, 1.0, 0.2572], ["H", 0.1667, 0.1667, 0.2572], ["H", 0.3333, 0.5, 0.2572], ["H", 0.5, 0.8333, 0.2572], ["H", 0.6667, 0.6667, 0.2572], ["H", 0.6667, 0.1667, 0.2572], ["H", 0.8333, 0.5, 0.2572], ["H", 0.0, 0.8333, 0.2572], ["H", 1.0, 0.3333, 0.2572], ["Ti", 0.4747, 0.1383, 0.6605], ["O", 0.4022, 0.5279, 0.7482], ["In", 0.6725, 0.6797, 0.9331], ["O", 0.1503, 0.8914, 0.8539], ["In", 0.8163, 0.3168, 0.6595], ["O", 0.8871, 0.029, 0.8536], ["O", 0.1732, 0.1974, 0.6817], ["In", 0.3085, 0.6083, 0.7213], ["O", 0.9757, 0.9973, 0.9606], ["O", 0.4641, 0.1224, 0.8024], ["O", 0.8122, 0.2236, 0.8013], ["O", 0.0472, 0.2144, 0.7394], ["Ti", 0.7936, 0.9994, 0.9378], ["In", 0.1865, 0.6902, 0.9384], ["Ti", 0.0058, 0.1529, 0.6599], ["Ti", 0.2671, 0.1907, 0.8836], ["In", 0.2573, 0.4441, 0.8086], ["O", 0.6126, 0.9174, 0.7949], ["In", 0.6912, 0.3723, 0.8842], ["O", 0.3091, 0.839, 0.9055], ["O", 0.308, 0.6463, 0.8023], ["O", 0.8481, 0.3871, 0.9151], ["Ti", 0.0991, 0.1339, 0.7636], ["O", 0.8031, 0.643, 0.6386], ["O", 0.1352, 0.2282, 0.8724], ["O", 0.4688, 0.7758, 0.6998], ["O", 0.9881, 0.007, 0.6379], ["Ti", 0.9661, 0.0431, 0.8868], ["O", 0.6626, 0.9831, 0.9145], ["O", 0.9964, 0.8244, 0.6911], ["O", 0.8396, 0.6704, 0.959], ["O", 0.3527, 0.1629, 0.8509], ["In", 0.4976, 0.9626, 0.7152], ["O", 0.1354, 0.6261, 0.8619], ["Ti", 0.4967, 0.316, 0.9384], ["O", 0.5171, 0.1301, 0.7434], ["O", 0.0442, 0.3743, 0.829], ["O", 0.3106, 0.222, 0.7568], ["In", 0.1568, 0.4964, 0.6597], ["O", 0.16, 0.3395, 0.9603], ["In", 0.4989, 0.6784, 0.6637], ["O", 0.5288, 0.2085, 0.9098], ["O", 0.1023, 0.9676, 0.7487], ["In", 0.1761, 0.695, 0.7775], ["O", 0.7881, 0.4674, 0.688], ["O", 0.3188, 0.8465, 0.7455], ["O", 0.8477, 0.8767, 0.9119], ["O", 0.3763, 0.1947, 0.9617], ["O", 0.6285, 0.447, 0.7502], ["O", 0.8176, 0.3798, 0.8529], ["Ti", 0.671, 0.5105, 0.6633], ["Ti", 0.8257, 0.4961, 0.9412], ["O", 0.1376, 0.8451, 0.6355], ["In", 0.4765, 0.7942, 0.8257], ["O", 0.0261, 0.7069, 0.911], ["O", 0.3251, 0.4894, 0.684], ["O", 0.1342, 0.0303, 0.9009], ["In", 0.634, 0.1082, 0.7774], ["In", 0.9443, 0.1495, 0.8175], ["O", 0.8093, 0.8305, 0.7312], ["O", 0.7586, 0.6905, 0.784], ["O", 0.1573, 0.485, 0.9127], ["O", 0.3585, 0.001, 0.6879], ["In", 0.9878, 0.3275, 0.9377], ["In", 0.1772, 0.8218, 0.6749], ["Ti", 0.7945, 0.5611, 0.7752], ["O", 0.6504, 0.3285, 0.6388], ["O", 0.4442, 0.431, 0.7994], ["In", 0.9734, 0.5013, 0.7185], ["O", 0.4997, 0.6169, 0.9056], ["In", 0.3144, 0.0264, 0.7614], ["O", 0.1494, 0.6347, 0.692], ["In", 0.1283, 0.4382, 0.8697], ["In", 0.8625, 0.1656, 0.719], ["O", 0.8796, 0.0377, 0.6863], ["In", 0.493, 0.0055, 0.9207], ["Ti", 0.8758, 0.4027, 0.8169], ["O", 0.1485, 0.2364, 0.7987], ["O", 0.1361, 0.5388, 0.7476], ["Ti", 0.5044, 0.5657, 0.8677], ["O", 0.6868, 0.0115, 0.7414], ["O", 0.9886, 0.4852, 0.6373], ["O", 0.1693, 0.3257, 0.6382], ["O", 0.6719, 0.8253, 0.6398], ["O", 0.9792, 0.3327, 0.6874], ["O", 0.9918, 0.5094, 0.9611], ["O", 0.3255, 0.6486, 0.9598], ["In", 0.3295, 0.486, 0.9351], ["O", 0.3272, 0.4841, 0.8532], ["O", 0.6892, 0.5049, 0.9168], ["Ti", 0.1582, 0.7736, 0.8796], ["O", 0.4925, 0.3307, 0.6852], ["O", 0.7129, 0.4073, 0.8024], ["O", 0.4018, 0.9074, 0.8465], ["O", 0.4963, 0.4875, 0.6402], ["O", 0.3661, 0.3275, 0.9114], ["O", 0.9246, 0.019, 0.7833], ["Ti", 0.3328, 0.3244, 0.667], ["Ti", 0.3076, 0.9807, 0.8308], ["O", 0.966, 0.5684, 0.7951], ["O", 0.1559, 0.8342, 0.9617], ["O", 0.6798, 0.8342, 0.9606], ["O", 0.2219, 0.8876, 0.7974], ["O", 0.8296, 0.1561, 0.9616], ["O", 0.5756, 0.4438, 0.8593], ["O", 0.9376, 0.1497, 0.9118], ["O", 0.8682, 0.1799, 0.6376], ["O", 0.6735, 0.3614, 0.9619], ["O", 0.5848, 0.7196, 0.8477], ["In", 0.7315, 0.8656, 0.7683], ["O", 0.5052, 0.4925, 0.9588], ["Ti", 0.9588, 0.8184, 0.7292], ["In", 0.5141, 0.3151, 0.8222], ["In", 0.6353, 0.3136, 0.7178], ["O", 0.6331, 0.1657, 0.6866], ["O", 0.4917, 0.029, 0.6362], ["O", 0.3519, 0.188, 0.6401], ["Ti", 0.448, 0.4084, 0.7605], ["In", 0.0222, 0.8713, 0.936], ["O", 0.9274, 0.6448, 0.7432], ["In", 0.8393, 0.8355, 0.6652], ["O", 0.4703, 0.98, 0.9622], ["O", 0.3305, 0.6621, 0.6384], ["O", 0.8139, 0.3177, 0.7368], ["O", 0.6636, 0.6462, 0.6833]]}, "definitions": "The barrier for holes is the channel's valence edge less the insulator's, and that for electrons is the insulator's conduction edge less the channel's. By our own rule, the glass's valence edge passes over one filled level for every 20 anions, which in oxides usually puts it 0.2 to 0.7 eV under the highest, and with nitrogen can put it further. Its conduction edge passes over up to as many empty levels that are spread over fewer than ten atoms.", "run_times": ["r²SCAN and HSE06 on the channel's crystal (4 atoms): 11 s on 16 vCPUs (Intel Xeon).", "melt, quench and vibrations of the glass with PET-MAD, 6 runs (108 atoms): 738 to 2,748 s each on 4 vCPUs (AMD EPYC, Intel Xeon).", "r²SCAN relaxation of the glass in the DFT code, 6 runs (108 atoms): 266 to 1,177 s each on 16 vCPUs (Intel Xeon).", "levels of the glass in the DFT code, once with HSE06 and twice with dielectric-dependent PBE0, 6 runs (108 atoms): 435 to 688 s each on 16 vCPUs (Intel Xeon).", "melt and quench of the insulator on the channel with PET-MAD, 10 runs (293 atoms): 1,231 to 5,311 s each on 16 vCPUs (AMD EPYC).", "r²SCAN relaxation of the stack in the DFT code, 10 runs (383 atoms): 418 to 805 s each on 16 vCPUs (Intel Xeon)."]}